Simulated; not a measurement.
{"formula": "Cs3WBr8", "space_group": "Cmc2_1", "property": "magnetic ordering temperature, exchange couplings and magnons", "method": {"name": "r²SCAN+U+rVV10 (U = 3 eV on W) fit to collinear orders' energies, with a classical Monte Carlo", "program": "The DFT code and UppASD 6.0.2", "known_error": "On oxides and fluorides with a U it was mostly too low, and came within a quarter of the measured ordering temperature for 7 of 9 in our first test but only 1 of 11 in a second, where it gave 0.1 to 2 times the measured one, and it was far too high for a ferromagnetic iodide."}, "notes": ["These values belong to the calculated collinear order, which may well not be the real one, and another order would have others.", "The couplings are from the energies of collinear orders, with the relaxed crystal held. 10 runs were made, in cells of up to 48 atoms. The k-meshes have 12 to 24 points.", "The Curie–Weiss temperature is much rougher than an ordering temperature, and can have the wrong sign where couplings compete.", "A coupling's neighbours are the number of such pairs that an atom of its first site has, on average.", "With the same couplings, quantum spins S would have mean-field and Curie–Weiss temperatures (S + 1)/S times as large as these classical ones.", "With a U the couplings and magnons may still be too strong. Classical spins order too low, which can hide that in the temperature.", "The values leave out spin–orbit coupling.", "The remaining notes are on the crystal's structure and ground state.", "The magnetic orders were compared without spin–orbit coupling, which is strong on W, and can change which is lowest.", "r²SCAN+U+rVV10 can choose the wrong magnetic order, or give one to a crystal that really has none.", "With a U, an order of the d orbitals can distort a crystal far more than it really does."], "caution": "Some of these results are doubtful; see the notes after them.", "structure": {"cell": {"a": 10.857, "b": 18.137, "c": 8.974}, "sites": [["Cs", "4a", 0, 0.1558, 0], ["Cs", "8b", 0.209, 0.0892, 0.4994], ["W", "4a", 0, 0.3331, 0.4256], ["Br", "4a", 0, 0.0004, 0.2506], ["Br", "4a", 0, 0.2344, 0.6316], ["Br", "4a", 0, 0.3479, 0.929], ["Br", "4a", 0, 0.4314, 0.2226], ["Br", "8b", 0.1669, 0.2627, 0.286], ["Br", "8b", 0.1675, 0.4021, 0.5655]], "relaxed_in": "r²SCAN+U+rVV10 (U = 3 eV on W)", "starting_structure": "a calculated one from the Alexandria database"}, "values": {"curie_temperature_K": null, "mean_field_temperature_K": 168, "curie_weiss_temperature_K": 168, "model_keeps_the_order": true, "magnon_bandwidth_meV": 170, "mean_spins_with_what_they_induce_μB": {"W": 1.0}, "chief_couplings": [{"pair": "W–W", "distance_Å": 7.53, "neighbours": 2, "J_meV": 0.38}, {"pair": "W–W", "distance_Å": 7.66, "neighbours": 4, "J_meV": 0.34}, {"pair": "W–W", "distance_Å": 8.97, "neighbours": 2, "J_meV": 20.7}]}, "ground_state": {"method": "r²SCAN+U+rVV10", "program": "dft", "energy_above_hull_meV_per_atom": 96, "magnetic_order": "ferromagnetic", "kind_of_order_is_decided_in_this_method": false}, "notes_on_the_results": {"notes": ["They are fitted to E = −Σ J e·e over pairs of unit vectors, so a positive J favours parallel spins. There are 3 couplings, out to 9.0 Å, which take in those of longer bonds. The fit misses the energies by 0.01 meV per spin, where those energies span 42 meV per spin.", "All of one atom's couplings add up to: W +43.5 meV.", "In the model this order is stable against every small turn, so no spiral, canting or other order lies lower.", "In a classical Monte Carlo (UppASD) it orders at 47 K, against 168 K in mean field. Its couplings of over a twentieth of the strongest join the spins only into chains. The Monte Carlo's figure then rests on what little holds the order together, and on the shape of the sample that was simulated, so it isn't given as a value. Whether and where the real crystal orders would also depend on quantum fluctuations and on the anisotropy, which is left out.", "The magnons are from linear spin-wave theory without anisotropy, and the stiffness D of ħω = Dq² is 176 meV Å², the geometric mean of three principal values that run from 40 to 3400. That is an exchange stiffness A of 0.16 pJ/m. But the long waves depend too much on distant couplings for that to be given as a value.", "The remaining notes are on the crystal's structure and ground state.", "The crystal's relaxation moved far from the starting structure.", "The crystal's relaxation began in space group P6_3mc with 24 atoms in the primitive cell, and didn't keep that symmetry.", "The magnetic order is undecided, since the lowest states are too close to rank with confidence.", "The gap in r²SCAN+U+rVV10 may be too narrow, but a U on Mo or W can also open a gap in a crystal that is really a metal."]}, "run_times": {"this_property": ["r²SCAN+U+rVV10 single point, 10 runs (spin-polarised): from 24 s (24 atoms, 24 k-points) to 1.7 min (48 atoms, 12 k-points) on 16 vCPUs (Intel Xeon), summing to 10 min.", "UppASD, classical Heisenberg Monte Carlo temperature scan with the model's ground state and spin waves (2 spins and 8 couplings per cell, supercells of some thousands of spins): 25 s on 16 vCPUs (AMD EPYC).", "Together these used 2.9 vCPU-hours."]}}